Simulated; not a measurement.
{"material": "amorphous Ta₈₇Ti₇Ga₆ oxide", "family": "optical oxide films and glasses", "design": {"base": "Ta", "second": "Ti", "second_percent": 7, "third": "Ga", "third_percent": 6, "fourth": null, "fourth_percent": 0}, "nominal_atomic_percent": {"Ga": 1.76, "O": 70.63, "Ta": 25.55, "Ti": 2.06}, "method": "One cell of this glass, which learned potentials quenched from the melt and DFT then relaxed. One cell's values scatter about the glass's. Springs kept the hot anions from pairing. So fast a quench leaves more disorder than a real glass has, and the composition may really crystallise or unmix. VASP then calculated the cells in r²SCAN+rVV10 at one k-point, without spin. A cell counts as relaxed if no force is over 0.15 eV/Å. A learned potential proposes how the ions follow a strain or a field, and directions in which it slides are pinned. That can leave one cell's modulus a fifth too high. The moduli are Voigt's averages, an upper bound. Neighbours are counted within 1.32 times the cation's usual distance to its three nearest anions, and their means are over the cations. The mean bond length averages each kind of bond's median. The formation energy is from the elements' crystals and molecules, whose runs had their own cutoff and k-meshes, with no correction. The electrons' responses are plain r²SCAN's. The spectrum is of independent electrons on a finer mesh, with the empty bands raised by HSE06's shift. Tauc's line is fitted where α is 30,000 to 200,000 per cm, and no gap is given where it ends well below the cells' lowest transitions. The index is at 633 nm, from ε∞ in a finite field, with that spectrum's dispersion.", "check_against_measurements": {"summary": "Against measurements on dense films and bulk glasses of oxides and oxynitrides, this method's mean error, and its root-mean-square error in a change, were: density 1% low and 5% (45 cases); Young's modulus 18% low and 21% (29 cases); index 1% high and 3% (34 cases); dielectric constant κ 3% low and 37% (76 cases); Tauc gap 13% low and 23% (31 cases, and 1 with no value). Over amorphous materials of all sorts, they were 1% high and 2% for 50 bond lengths, and 1% high and 13% for 53 coordination numbers. No formation energy or thermal conductivity was compared.", "properties": {"density": {"bar": "met", "least_change_taken_as_resolved": "12%"}, "Young's modulus": {"bar": "missed, with an error in a change of 21% (23% among films), against a bar of 11% and 64% for predicting no change", "least_change_taken_as_resolved": "26%"}, "refractive index": {"bar": "missed, with an error in a change of 4.1% among films, against a bar of 3.5% and 19% for predicting no change", "least_change_taken_as_resolved": "7%"}, "dielectric constant κ": {"bar": "missed, with an error in a change of 37% (45% among films), against a bar of 15% and 90% for predicting no change", "least_change_taken_as_resolved": "57%"}, "Tauc gap": {"bar": "missed, with an error in a change of 23%, against a bar of 9% and 39% for predicting no change", "least_change_taken_as_resolved": "26%"}, "mean bond length": {"bar": "missed, with an error in a change of 2.7% among films, against a bar of 2% and 22% for predicting no change", "least_change_taken_as_resolved": "4%"}, "mean coordination number": {"bar": "missed, with an error in a change of 13% (15% among films), against a bar of 10% and 69% for predicting no change", "least_change_taken_as_resolved": "17%"}}}, "atoms_in_the_cell": {"Ga": 2, "O": 72, "Ta": 26, "Ti": 2}, "density_g_per_cm3": 7.196, "youngs_modulus_gpa": 84.964, "mean_coordination": 5.567, "mean_bond_length_angstrom": 1.955, "formation_energy_ev_per_atom": -2.983, "bulk_modulus_gpa": 61.778, "shear_modulus_gpa": 33.43, "failures": [], "structure_from_the_learned_potential": {"cubic_cell_side_angstrom": 11.349, "positions_angstrom": {"Ga": [[4.499, 1.968, 4.45], [2.587, 0.781, 1.769]], "O": [[6.862, 2.117, 7.174], [4.731, 4.512, 7.213], [10.402, 5.353, 6.386], [8.753, 6.123, 8.297], [3.328, 8.549, 1.194], [3.352, 3.41, 3.958], [5.482, 10.716, 11.113], [6.646, 6.765, 6.331], [8.088, 0.011, 8.631], [8.977, 8.786, 9.128], [2.084, 5.597, 5.436], [0.206, 10.786, 8.982], [2.628, 9.803, 10.142], [9.901, 2.521, 6.134], [9.092, 1.564, 10.614], [5.328, 8.498, 5.316], [5.801, 8.143, 2.873], [3.402, 0.767, 0.038], [8.525, 1.072, 4.762], [5.065, 10.553, 2.157], [5.58, 7.747, 0.091], [7.221, 10.099, 3.951], [10.086, 3.017, 1.474], [3.359, 5.969, 2.118], [8.962, 2.964, 8.594], [0.771, 7.728, 2.632], [2.887, 0.4, 8.336], [9.561, 8.627, 2.516], [9.64, 5.864, 2.16], [3.919, 7.403, 7.273], [9.319, 0.39, 1.799], [4.692, 2.824, 0.432], [7.602, 9.707, 1.272], [4.462, 5.925, 4.703], [3.286, 9.236, 3.868], [6.358, 5.559, 2.812], [8.605, 3.679, 3.823], [4.117, 1.427, 2.559], [0.502, 2.767, 7.821], [11.009, 4.886, 9.132], [7.597, 3.745, 1.187], [3.64, 2.937, 9.138], [6.811, 1.814, 11.061], [1.013, 4.651, 3.072], [6.368, 3.456, 9.285], [9.841, 10.893, 6.695], [6.906, 9.655, 6.959], [5.409, 1.001, 8.941], [1.343, 1.776, 10.031], [8.024, 4.396, 6.354], [0.196, 9.028, 0.335], [0.732, 0.657, 6.368], [6.894, 1.252, 2.063], [6.134, 2.788, 4.591], [2.197, 5.405, 8.27], [1.973, 4.386, 10.913], [10.283, 10.661, 4.05], [9.223, 7.448, 11.31], [4.811, 5.206, 11.12], [1.525, 10.794, 2.204], [1.648, 2.337, 1.403], [9.112, 8.121, 6.483], [4.827, 0.156, 4.809], [6.522, 7.6, 8.897], [0.624, 7.658, 9.165], [0.07, 1.873, 3.866], [7.371, 5.559, 10.686], [4.772, 9.591, 8.467], [0.288, 6.273, 0.237], [8.085, 6.36, 4.369], [4.042, 2.085, 6.322], [2.763, 6.908, 10.467]], "Ta": [[8.142, 7.038, 9.765], [6.101, 6.797, 4.254], [5.007, 2.65, 7.734], [2.771, 2.727, 10.745], [8.781, 10.255, 2.893], [7.796, 2.735, 5.381], [8.524, 1.893, 0.984], [10.501, 7.345, 1.367], [0.278, 3.035, 2.49], [6.263, 4.03, 11.067], [3.324, 5.702, 6.886], [1.06, 5.829, 9.915], [10.413, 0.737, 5.305], [5.685, 8.221, 7.33], [2.096, 9.028, 2.477], [4.216, 10.908, 9.566], [10.316, 3.806, 7.602], [1.122, 0.946, 8.215], [3.97, 6.773, 0.451], [0.861, 9.289, 10.004], [8.713, 6.236, 6.281], [5.248, 9.934, 4.041], [2.817, 5.102, 3.736], [7.642, 1.686, 9.159], [5.368, 0.994, 1.044], [8.678, 9.714, 7.543]], "Ti": [[8.136, 4.989, 2.746], [5.959, 9.21, 1.124]]}}, "structure_relaxed_by_dft": {"cubic_cell_side_angstrom": 11.202, "positions_angstrom": {"Ga": [[4.347, 2.0, 4.396], [2.499, 0.783, 1.772]], "O": [[6.766, 1.908, 7.042], [4.771, 4.401, 7.098], [10.343, 5.236, 6.155], [8.807, 5.862, 8.143], [3.3, 8.582, 1.08], [3.198, 3.447, 3.9], [5.376, 10.569, 10.99], [6.618, 6.658, 6.287], [7.848, 10.954, 8.716], [9.563, 8.672, 9.032], [2.015, 5.684, 5.407], [0.031, 10.835, 8.809], [2.292, 9.714, 9.85], [9.686, 2.333, 6.08], [8.976, 1.336, 10.468], [5.181, 8.35, 5.314], [5.689, 8.022, 2.842], [3.308, 0.723, 0.044], [8.464, 0.923, 4.486], [4.983, 10.438, 2.169], [5.579, 7.683, 0.025], [7.059, 9.949, 3.976], [9.979, 3.054, 1.302], [3.295, 6.075, 2.144], [8.803, 2.797, 8.517], [0.752, 7.585, 2.617], [2.876, 0.46, 8.206], [9.377, 8.57, 2.566], [9.495, 5.768, 2.14], [4.018, 7.219, 7.354], [9.347, 0.442, 1.846], [4.631, 2.778, 0.422], [7.528, 9.732, 1.319], [4.392, 5.821, 4.726], [3.2, 9.07, 3.815], [6.221, 5.434, 2.781], [8.528, 3.543, 3.727], [4.038, 1.448, 2.54], [0.429, 2.762, 7.601], [10.884, 4.718, 9.034], [7.501, 3.713, 1.125], [3.592, 2.95, 9.024], [6.72, 1.797, 10.93], [0.887, 4.72, 3.013], [6.277, 3.358, 9.105], [9.612, 10.769, 6.629], [6.893, 9.598, 6.715], [5.3, 0.946, 8.877], [1.286, 1.83, 9.917], [8.04, 4.217, 6.296], [0.085, 8.922, 0.318], [0.815, 0.545, 6.239], [6.863, 1.202, 2.061], [6.042, 2.707, 4.533], [2.223, 5.226, 8.184], [1.984, 4.397, 10.907], [10.289, 10.402, 4.064], [8.955, 7.47, 0.076], [4.772, 5.154, 11.026], [1.416, 10.673, 2.233], [1.638, 2.373, 1.4], [9.042, 7.979, 6.421], [4.66, 0.168, 4.796], [6.984, 7.928, 8.711], [0.677, 7.488, 8.94], [0.057, 1.896, 3.813], [7.306, 5.508, 10.385], [4.74, 9.415, 8.445], [0.162, 6.249, 0.165], [7.984, 6.236, 4.275], [3.826, 2.093, 6.224], [2.767, 6.826, 10.292]], "Ta": [[8.276, 6.916, 9.62], [6.007, 6.685, 4.222], [4.902, 2.531, 7.62], [2.745, 2.739, 10.648], [8.658, 10.269, 2.997], [7.73, 2.554, 5.28], [8.468, 1.846, 0.949], [10.329, 7.316, 1.438], [0.235, 3.077, 2.435], [6.197, 3.979, 10.868], [3.356, 5.599, 6.805], [1.071, 5.744, 9.775], [10.418, 0.694, 5.219], [5.713, 8.21, 7.234], [2.044, 8.918, 2.403], [3.971, 10.703, 9.501], [10.04, 3.811, 7.498], [1.083, 1.031, 8.114], [3.946, 6.763, 0.443], [0.448, 9.154, 9.734], [8.669, 6.148, 6.131], [5.122, 9.81, 4.037], [2.667, 5.156, 3.707], [7.469, 1.523, 9.047], [5.309, 0.964, 1.055], [8.635, 9.561, 7.562]], "Ti": [[8.003, 4.877, 2.694], [5.93, 9.122, 1.108]]}}, "run_times": ["melt and quench on the learned potential PET-MAD-S 1.6 (with VASP's single points, to correct its pressure), 6 runs (96 to 102 atoms): 6,695 to 10,272 s each on 4 vCPUs (AMD EPYC).", "r²SCAN+rVV10 relaxation in VASP, 6 runs (96 to 102 atoms): 928 to 8,826 s each on 16 vCPUs (AMD EPYC).", "r²SCAN response to a field in VASP, 4 runs (102 atoms): 2,406 to 5,159 s each on 16 vCPUs (AMD EPYC).", "r²SCAN+rVV10 force constants in VASP, 4 runs (102 atoms): 1,341 to 2,091 s each on 16 vCPUs (AMD EPYC, Intel Xeon).", "r²SCAN+rVV10 elastic constants in VASP, 5 runs (96 to 102 atoms): 1,545 to 3,470 s each on 16 vCPUs (AMD EPYC, Intel Xeon).", "HSE06 levels in VASP, 4 runs (102 atoms): 225 to 790 s each on 16 vCPUs (AMD EPYC, Intel Xeon).", "r²SCAN optical spectrum in VASP, 4 runs (102 atoms): 664 to 1,848 s each on 16 vCPUs (AMD EPYC).", "r²SCAN+rVV10 elastic constants in VASP, with no result: 2,531 s on 16 vCPUs (AMD EPYC).", "r²SCAN response to a field in VASP (again, by damped steps, as the Born charges had missed their sum rule) (102 atoms): 4,313 s on 16 vCPUs (AMD EPYC)."]}